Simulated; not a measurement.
{"formula": "FeGeOTe", "space_group": "Pbcm", "property": "relaxed structure and formation energy", "method": {"name": "r²SCAN+rVV10", "program": "dft", "known_error": "On layered crystals in our tests, it missed measured formation enthalpies by 0.08 eV per atom and volumes by 1.9% on average. Its competing phases and elements may have used any of our builds. Put on one zero, their energies agreed within 0.13 meV per atom in nine of ten, but about one magnetic run in fifty ended in another state."}, "notes": ["DFT took every step of the relaxation. No distortion of lower symmetry was looked for, except any that an order of spins or orbitals brings, so the crystal may be unstable against one.", "The values with spin–orbit coupling rest on a further run, with no atom moved and the spins started along c. All the others leave it out.", "The hull is built from a list of measured and predicted phases of these elements, in the same method. Most of those were relaxed by a learned potential and then loosely by DFT, which in a few left the potential's cell as it was.", "In our tests the cohesive energies of 22 transition metals missed by 0.4 eV per atom on average, and a compound carries its elements' errors in proportion.", "The crystal's relaxation began in space group Pca2_1 with 16 atoms in the primitive cell, and ended within 0.03 Å of the higher symmetry of space group Pbcm.", "Without a U, the gap in r²SCAN+rVV10 of a compound with moments on an open d shell can be several times too narrow.", "r²SCAN+rVV10 can choose the wrong magnetic order, or give one to a crystal that really has none."], "values": {"formation_energy_eV_per_atom": -0.5, "energy_above_hull_meV_per_atom": 275, "cohesive_energy_eV_per_atom": 4.08, "band_gap_eV": 0.23, "gap_is_direct": false, "least_direct_gap_eV": 0.32, "density_g_per_cm3": 6.14, "volume_Å3_per_atom": 18.38, "magnetic_order": "antiferromagnetic", "kind_of_order_is_decided_in_this_method": true, "net_moment_μB_per_formula_unit": 0.0, "formation_energy_with_spin_orbit_eV_per_atom": -0.496, "band_gap_with_spin_orbit_eV": 0.2, "dimensions_of_bonding": 2, "is_polar": false, "nearest_neighbours_Å": {"Ge–O": 1.99, "Fe–O": 2.04, "Ge–Te": 2.79}, "neighbours": {"Fe": "4 O (2 at 2.04 and 2 at 2.32 Å, the nearest two 127° apart), 2 Fe at 2.88 Å and 2 Te at 3.00 Å [FeO₄Te₂ octahedron, uneven bonds, angles 77 to 127°]", "Ge": "1 O at 1.99 Å and 4 Te (1 at 2.79, 2 at 2.94 and 1 at 3.08 Å) [GeOTe₄ square pyramid; 1 more Te at 3.50 Å]", "O": "1 Ge at 1.99 Å and 4 Fe (2 at 2.04 and 2 at 2.32 Å)", "Te": "4 Ge (1 at 2.79, 2 at 2.94 and 1 at 3.08 Å) and 2 Fe at 3.00 Å"}, "shortest_distances_of_other_pairs_Å": {"Fe–Ge": 3.16, "Ge–Ge": 3.63}, "lowest_mixture_of_other_formulas": [{"formula": "GeTe", "space_group": "R-3m", "share_of_atoms": 0.464, "formation_energy_eV_per_atom": -0.069, "structure_is_from": "Alexandria"}, {"formula": "Fe3O4", "space_group": "Fd-3m", "share_of_atoms": 0.438, "formation_energy_eV_per_atom": -1.677, "structure_is_from": "the Materials Project"}, {"formula": "Fe3Ge", "space_group": "Pm-3m", "share_of_atoms": 0.071, "formation_energy_eV_per_atom": -0.092, "structure_is_from": "the Materials Project"}, {"formula": "FeTe2", "space_group": "Pnnm", "share_of_atoms": 0.027, "formation_energy_eV_per_atom": -0.103, "structure_is_from": "the Materials Project"}], "energy_above_that_mixture_meV_per_atom": 275, "lower_form_from_a_second_start": {"space_group": "Pca2_1", "cell": {"a": 5.922, "b": 8.979, "c": 5.865}, "sites": [["Fe", "4a", 0.0968, 0.0451, 0], ["Ge", "4a", 0.0438, 0.3143, 0.3456], ["O", "4a", 0.0901, 0.0865, 0.3231], ["Te", "4a", 0.0196, 0.6809, 0.3297]]}}, "structure": {"cell": {"a": 8.702, "b": 5.865, "c": 5.762}, "sites": [["Fe", "4c", 0.0437, 0.25, 0], ["Ge", "4d", 0.2893, 0.5616, 0.25], ["O", "4d", 0.0604, 0.5595, 0.25], ["Te", "4d", 0.3092, 0.0365, 0.25]], "relaxed_in": "r²SCAN+rVV10", "before_relaxation": {"source": "a calculated one from the Open Quantum Materials Database", "space_group": "Pca2_1", "cell": {"a": 5.886, "b": 8.685, "c": 5.834}, "sites": [["Fe", "4a", 0.2417, 0.0405, 0], ["Ge", "4a", 0.0509, 0.6971, 0.2473], ["O", "4a", 0.0411, 0.9355, 0.2451], ["Te", "4a", 0.0319, 0.3171, 0.2508]]}}, "notes_on_the_results": {"notes": ["Through its 4 O and 2 Te, Fe shares faces with 2 Fe and 2 Ge, edges with 2 Fe, and corners with 4 Fe (Fe–O–Fe 147°) and 6 Ge. Through its 1 O and 4 Te, Ge shares faces with 2 Fe, edges with 4 Ge, and corners with 6 Fe and 4 Ge (Ge–Te–Ge 156 to 173°).", "The strongest bonds, judged by their lengths, form layers, and the shortest contact between those is Ge–Te at 3.50 Å.", "Started from a learned potential's guess instead, DFT relaxes the crystal into another form, with space group Pca2_1 and 19.49 Å³ per atom, which is 55 meV per atom lower, and which the energy above the hull doesn't count. That form is antiferromagnetic, with moments of up to 3.12 μB within atomic spheres.", "Neighbours in that form: Fe has 3 O (1 at 1.92, 1 at 1.93 and 1 at 2.16 Å) and 1 Te at 2.74 Å [FeO₃Te, with angles of 83 to 129°]. Ge has 1 O at 2.07 Å, 5 Te at 2.82 to 3.30 Å and 1 Fe at 3.17 Å [GeOTe₅ octahedron, uneven bonds, angles 81 to 99°]. O has 3 Fe (1 at 1.92, 1 at 1.93 and 1 at 2.16 Å) and 1 Ge at 2.07 Å. Te has 1 Fe at 2.74 Å and 5 Ge at 2.82 to 3.30 Å. The shortest Fe–Fe distance is 3.07 Å and Ge–Ge 3.82 Å.", "In that form the strongest bonds, judged by their lengths, form layers, and the shortest contact between those is Ge–Te at 3.30 Å.", "The other values and the later notes are of the crystal, and not of that form.", "The formation energy is relative to ferromagnetic bcc Fe, diamond Ge, O₂ molecules and trigonal Te.", "Another structure of this formula, one from OQMD in space group Pnma, lies 41 meV per atom below the crystal. That structure has a formation energy of −0.540 eV per atom and 19.6 Å³ per atom, and is listed with 16 atoms in its primitive cell. On its own mesh of k-points, that structure's gap is 0.2 eV in r²SCAN+rVV10 (a full calculation may find another magnetic order, and a gap that differs by about 1 eV).", "The band gap is indirect, from a point near k = (0.5, 0.43, 0.43) to the zone-boundary point k = (0.5, 0, 0.5). The least direct gap lies at a point near k = (0.33, 0.1, 0.38). Here k is in the reciprocal axes of the conventional cell.", "Spin–orbit coupling changes the gap by at most a third, and on average narrows the direct gaps by under a third of the least one, so the bands are taken not to be inverted by it."]}, "run_times": {"relaxation_and_ground_state": ["The learned potential PET-OMat, first guess at the structure, which DFT may not use (16 atoms): 14 s on 4 vCPUs (AMD EPYC).", "r²SCAN+rVV10 single point, 2 runs (16 atoms, 36 k-points, spin-polarised): 57 to 63 s each on 4 vCPUs (Intel Xeon).", "r²SCAN+rVV10 single point, 61 runs (light settings): from 13 s (16 atoms, 150 k-points) to 6.2 min (32 atoms, 96 k-points, spin-polarised) on 16 vCPUs, summing to 62 min.", "r²SCAN+rVV10 relaxation, 22 runs (spin-polarised): from 34 s (16 atoms, 72 k-points, 10 steps) to 14 min (32 atoms, 80 k-points, 29 steps) on 16 vCPUs, summing to 71 min.", "r²SCAN+rVV10 single point with band energies, 3 runs (16 atoms, spin-polarised): from 20 s (36 k-points, bands at 21 k-points) to 94 s (150 k-points, bands at 161 k-points) on 16 vCPUs (Intel Xeon), summing to 2.9 min.", "r²SCAN+rVV10+SOC single point with band energies, 2 runs (16 atoms, 36 k-points): 43 s (bands at 21 k-points) and 46 s (with a search for the band edges over many further k-points) on 16 vCPUs (Intel Xeon).", "Together these used 37 vCPU-hours."]}}